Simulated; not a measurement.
{"formula": "Ir3Au2In8", "space_group": "Cmmm", "property": "plasma frequency and Fermi velocity", "method": {"name": "r²SCAN", "program": "The DFT code and BoltzTraP2 26.3.1", "known_error": "In our tests on 28 metals, its plasma frequencies missed the measured ones by 13% in the median and were mostly too high, most of all in the magnets Fe and FeSn, at 1.7 and 2.6 times the measured."}, "notes": ["BoltzTraP2 interpolated the bands from 928 irreducible k-points. The sums over the Fermi surface are at 300 K, without spin–orbit coupling. The plasma frequency is Drude's, unscreened. All electrons are taken to have one mean free path λ, which isn't calculated. Correlations that make electrons heavier are left out."], "values": {"plasma_frequency_eV": 4.74, "rms_fermi_velocity_1e5_m_per_s": 7.84, "resistivity_times_mean_free_path_1e-16_ohm_m2": 18.2, "lowest_plasma_frequency_eV": 4.51, "highest_plasma_frequency_eV": 5.03, "resistivity_times_mean_free_path_along_best_axis_1e-16_ohm_m2": 16.0, "resistivity_times_mean_free_path_along_worst_axis_1e-16_ohm_m2": 20.0}, "structure": {"cell": {"a": 9.082, "b": 13.139, "c": 4.539}, "sites": [["Ir", "2a", 0, 0, 0], ["Ir", "4h", 0.2418, 0, 0.5], ["Au", "4i", 0, 0.2529, 0], ["In", "4j", 0, 0.1267, 0.5], ["In", "4j", 0, 0.3858, 0.5], ["In", "8p", 0.244, 0.3804, 0]], "relaxed_in": "r²SCAN", "starting_structure": "a calculated one from the Alexandria database"}, "ground_state": {"method": "r²SCAN", "program": "dft", "energy_above_hull_meV_per_atom": 29, "magnetic_order": "none"}, "notes_on_the_results": {"notes": ["The plasma frequency is 5.03 eV along c, 4.65 along a and 4.51 along b, with a root mean square of 4.74. On their own k-mesh, these sums have 0.29 states per eV and atom at the Fermi level.", "The resistivity times λ is 16.0 × 10⁻¹⁶ Ω m² along c, 19.1 along a and 20.0 along b, with a harmonic mean of 18.2."]}, "run_times": {"this_property": ["r²SCAN single point with band energies, 7 runs (13 atoms, 180 k-points): from 6 s (bands at 54 k-points) to 61 s (bands at 320 k-points) on 16 vCPUs, summing to 4.1 min.", "BoltzTraP2, band interpolation and Boltzmann transport, 4 runs (13 atoms, 6 bands): from 8 s (144 irreducible k-points) to 14 s (928 irreducible k-points) on 4 vCPUs (AMD EPYC), summing to 39 s.", "Together these used 68 vCPU-minutes."]}}